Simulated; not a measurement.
{"formula": "C13H15BrNO5Re", "space_group": "P-1", "property": "band gap", "method": {"name": "HSE06, without phonons or spin–orbit coupling, but for the values that name the coupling", "program": "dft", "known_error": ""}, "notes": ["The change that spin–orbit coupling makes to the gap is from HSE06 made self-consistent with it.", "Coordinates of k are in the reciprocal axes of the conventional cell."], "values": {"band_gap_eV": 3.85, "gap_type": "indirect", "valence_top_at": "zone-boundary point k = (0, 0, 0.5)", "conduction_bottom_at": "zone-boundary point k = (0.5, 0.5, 0.5)", "least_direct_gap_eV": 3.91, "least_direct_gap_at": "zone-boundary point k = (0.5, 0.5, 0.5)", "band_gap_with_spin_orbit_eV": 3.72, "least_direct_gap_with_spin_orbit_eV": 3.77}, "structure": {"cell": {"a": 8.89, "b": 9.009, "c": 10.685, "alpha": 75.86, "beta": 67.23, "gamma": 75.43}, "sites": [["N", "2i", 0.1438, 0.0069, 0.1765], ["H", "2i", 0.0497, 0.8604, 0.8856], ["H", "2i", 0.0775, 0.3748, 0.0183], ["H", "2i", 0.2361, 0.7473, 0.717], ["H", "2i", 0.3382, 0.4884, 0.7802], ["H", "2i", 0.2691, 0.3483, 0.3677], ["H", "2i", 0.3047, 0.731, 0.5425], ["H", "2i", 0.3109, 0.6463, 0.3384], ["H", "2i", 0.3614, 0.3639, 0.0222], ["H", "2i", 0.3845, 0.4587, 0.6087], ["H", "2i", 0.4475, 0.357, 0.2147], ["H", "2i", 0.4277, 0.8763, 0.3121], ["H", "2i", 0.459, 0.8846, 0.65], ["H", "2i", 0.5019, 0.1145, 0.1228], ["H", "2i", 0.4709, 0.7894, 0.167], ["H", "2i", 0.4377, 0.1945, 0.5037], ["Re", "2i", 0.0292, 0.801, 0.2719], ["C", "2i", 0.0374, 0.3976, 0.6505], ["C", "2i", 0.1, 0.1161, 0.5647], ["C", "2i", 0.0701, 0.14, 0.1182], ["C", "2i", 0.1579, 0.1329, 0.7826], ["C", "2i", 0.1431, 0.2706, 0.0631], ["C", "2i", 0.3006, 0.2632, 0.0642], ["C", "2i", 0.2957, -0.0001, 0.1786], ["C", "2i", 0.3425, 0.705, 0.6322], ["C", "2i", 0.4, 0.5296, 0.6706], ["C", "2i", 0.3784, 0.1253, 0.1214], ["C", "2i", 0.3726, 0.8515, 0.2458], ["C", "2i", 0.4014, 0.3509, 0.3265], ["C", "2i", 0.4935, 0.7783, 0.6064], ["O", "2i", 0.0736, 0.5195, 0.6069], ["O", "2i", 0.1799, 0.0631, 0.4657], ["O", "2i", 0.2762, 0.087, 0.8124], ["O", "2i", 0.2504, 0.7566, 0.3264], ["O", "2i", 0.4246, 0.4888, 0.3568], ["Br", "2i", 0.2391, 0.6873, 0.0478]], "relaxed_in": "r²SCAN+rVV10", "starting_structure": "a measured one from the Crystallography Open Database"}, "ground_state": {"method": "r²SCAN+rVV10", "program": "dft", "energy_above_hull_meV_per_atom": 204, "band_gap_eV": 3.07, "band_gap_with_spin_orbit_eV": 2.95, "magnetic_order": "none"}, "notes_on_the_results": {"notes": ["The remaining notes are on the crystal's structure and ground state.", "Its volume ends 7% smaller than in the measured structure from which it began. The calculation leaves out thermal and zero-point expansion."]}, "run_times": {"this_property": ["HSE06 single point with band energies, 2 runs (72 atoms, 8 k-points): 32 s (bands at 1 k-point) and 61 s (bands at 5 k-points) on 32 vCPUs (Intel Xeon).", "HSE06+SOC single point with band energies (72 atoms, 8 k-points, bands at 1 k-point): 2.9 min on 32 vCPUs (Intel Xeon).", "Together these used 2.4 vCPU-hours."]}}